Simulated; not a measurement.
{"formula": "Ca2Mn2Si4O11(OH)4·2H2O", "space_group": "C2", "property": "dielectric response", "method": {"name": "r²SCAN+U (U = 1.7 eV on Mn) finite displacements for the vibrations and the Born charges, by forces and Berry phases, and HSE06 perturbation theory for the electronic permittivity, at 0 K, in its magnetic order", "program": "dft", "known_error": "In our tests of this method on magnetic insulators in which HSE06 gave a value, most of them with a U, the electronic permittivity was typically 5% from the measured one (12 crystals, whose mean errors reached 10%), and the static one typically 7% (15, many measured at room temperature, whose mean errors reached 21%), but no tested crystal was molecular or hydrogen-bonded."}, "notes": ["Perturbation theory here doesn't take r²SCAN with spin, so the electronic permittivity is HSE06's, on the same structure.", "Harmonic stretches of bonds to H lie several per cent above the real ones.", "Any group that turns in the real crystal, and would add to the static permittivity, is held here in one orientation.", "The indices and the reflectance, at normal incidence, hold well below the gap and above the vibrations, and the polarisability is by Clausius and Mossotti's relation. A single permittivity is a mean over directions, and the single index and the reflectance follow from the mean electronic permittivity. The principal indices are listed lowest first, and the birefringence is their spread.", "Tensors have x along a and y in the plane of a and b, and a Born tensor is that of the atom at its site's listed position, with a row for each direction of the field. An element's sites are numbered in the structure's order.", "The listed frequencies are harmonic, at Γ and transverse, with each degenerate set given once. Stability away from Γ wasn't calculated.", "The static permittivity is for a cell that keeps its shape, so it leaves out any part from a piezoelectric strain.", "The remaining notes are on the crystal's structure and ground state.", "In our tests on oxides, the gap in r²SCAN with a U missed measured ones by 0.5 eV on average, and was about as often too wide as too narrow.", "r²SCAN+U can choose the wrong magnetic order, or give one to a crystal that really has none."], "caution": "The crystal's structure or ground state is in some doubt; see the notes after the results.", "values": {"static_permittivity": 7.18, "electronic_permittivity": 2.79, "ionic_permittivity": 4.39, "refractive_index": 1.67, "principal_refractive_indices": [1.626, 1.687, 1.695], "birefringence": 0.068, "reflectance_below_the_gap": 0.063, "electronic_polarisability_Å3_per_formula_unit": 30.1, "static_permittivity_tensor": [[7.81, 0, 0.06], [0, 6.66, 0], [0.06, 0, 7.08]], "electronic_permittivity_tensor": [[2.7, 0, -0.09], [0, 2.87, 0], [-0.09, 0, 2.79]], "born_charges_e": [{"site": "Ca", "mean": 2.44, "tensor": [[2.3, 0.01, -0.13], [0, 2.5, -0.07], [0, -0.07, 2.52]]}, {"site": "Mn", "mean": 2.89, "tensor": [[2.53, 0.4, -0.27], [-0.17, 3.72, -0.79], [-0.35, -0.14, 2.43]]}, {"site": "H1", "mean": 0.48, "tensor": [[0.49, 0, 0.28], [0, 0.19, 0.03], [0.1, 0.02, 0.77]]}, {"site": "H2", "mean": 0.46, "tensor": [[0.46, 0.11, -0.02], [0.12, 0.52, -0.03], [-0.03, -0.01, 0.39]]}, {"site": "H3", "mean": 0.7, "tensor": [[0.97, 0.42, -0.37], [0.33, 0.58, -0.22], [-0.4, -0.29, 0.55]]}, {"site": "H4", "mean": 0.81, "tensor": [[0.46, -0.13, 0.41], [-0.16, 0.38, -0.44], [0.41, -0.33, 1.6]]}, {"site": "Si1", "mean": 3.3, "tensor": [[3.66, 0.03, 0.22], [-0.02, 3.2, 0.07], [-0.31, 0.04, 3.03]]}, {"site": "Si2", "mean": 3.28, "tensor": [[3.11, 0.02, -0.4], [0.07, 2.88, -0.12], [-0.05, -0.06, 3.84]]}, {"site": "O1", "mean": -1.93, "tensor": [[-1.97, 0, 1.13], [0, -1.02, 0], [1.22, 0, -2.79]]}, {"site": "O2", "mean": -1.9, "tensor": [[-1.71, 0.02, -0.16], [0.01, -1.2, 0.06], [-0.3, 0.1, -2.8]]}, {"site": "O3", "mean": -1.16, "tensor": [[-1.4, -0.35, 0.13], [-0.25, -1.01, 0.15], [0.19, 0.19, -1.08]]}, {"site": "O4", "mean": -1.88, "tensor": [[-2.4, 0.02, -0.56], [0.03, -1.72, 0.02], [-0.32, 0, -1.54]]}, {"site": "O5", "mean": -1.8, "tensor": [[-1.75, -0.62, 0.48], [-0.65, -1.92, 0.15], [0.5, 0.1, -1.73]]}, {"site": "O6", "mean": -1.34, "tensor": [[-1.0, -0.02, -0.49], [0, -2.18, -0.03], [-0.31, 0, -0.85]]}, {"site": "O7", "mean": -1.8, "tensor": [[-1.75, 0.61, 0.44], [0.68, -1.96, -0.14], [0.48, -0.09, -1.7]]}, {"site": "O8", "mean": -1.62, "tensor": [[-1.22, 0.42, -0.17], [0.37, -1.7, 0.2], [-0.23, 0.19, -1.95]]}, {"site": "O9", "mean": -1.88, "tensor": [[-1.76, -0.29, 0.05], [-0.24, -1.78, 0], [0, 0.07, -2.09]]}], "infrared_active_frequencies_cm-1": [91, 92, 99, 100, 110, 127, 139, 140, 147, 160, 172, 180, 187, 190, 193, 200, 210, 214, 219, 223, 229, 242, 250, 254, 259, 270, 271, 286, 289, 290, 308, 314, 330, 346, 352, 358, 359, 370, 371, 383, 405, 406, 412, 421, 428, 437, 459, 474, 478, 483, 502, 513, 525, 542, 552, 563, 575, 585, 601, 607, 645, 649, 682, 691, 723, 824, 825, 831, 859, 881, 885, 899, 903, 916, 932, 940, 953, 963, 976, 986, 1018, 1033, 1040, 1172, 1245, 1283, 1663, 1668, 2950, 3021, 3126, 3128, 3578, 3586, 3754, 3754], "permittivity_that_each_adds": [0.03, 0.16, 0.01, 0.01, 0.01, 0.04, 0.01, 0.0, 0.52, 0.08, 0.02, 0.14, 0.0, 0.43, 0.01, 0.0, 0.01, 0.07, 0.03, 0.03, 0.06, 0.0, 0.15, 0.1, 0.09, 0.01, 0.0, 0.01, 0.29, 0.16, 0.03, 0.0, 0.06, 0.02, 0.05, 0.03, 0.03, 0.0, 0.02, 0.0, 0.12, 0.02, 0.12, 0.08, 0.04, 0.08, 0.04, 0.01, 0.01, 0.21, 0.05, 0.01, 0.07, 0.02, 0.01, 0.0, 0.05, 0.04, 0.02, 0.0, 0.0, 0.0, 0.03, 0.01, 0.0, 0.0, 0.02, 0.01, 0.03, 0.11, 0.0, 0.03, 0.02, 0.09, 0.0, 0.13, 0.0, 0.04, 0.02, 0.03, 0.0, 0.0, 0.01, 0.03, 0.01, 0.0, 0.01, 0.0, 0.01, 0.04, 0.01, 0.0, 0.01, 0.0, 0.0, 0.0], "other_optical_frequencies_cm-1": [], "highest_polar_longitudinal_frequency_cm-1": 3757}, "measured": ["Measured on Ca2Mn2(Si4O11(OH)2)(OH)2(H2O)2 (ruizite): refractive index 1.734 (at 589 nm, greatest principal value).", "Measured on Ca2Mn2(Si4O11(OH)2)(OH)2(H2O)2 (ruizite): refractive index 1.663 (at 589 nm, least principal value)."], "structure": {"cell": {"a": 9.089, "b": 6.194, "c": 11.987, "beta": 90.89}, "sites": [["Ca", "4c", 0.2006, 0, 0.7538], ["Mn", "4c", 0.2489, 0.7571, 0.4984], ["H", "4c", 0.1148, 0.01, 0.3747], ["H", "4c", 0.0869, 0.8563, 0.1875], ["H", "4c", 0.1283, 0.095, 0.1743], ["H", "4c", 0.2199, 0.253, 0.9817], ["Si", "4c", 0.0348, 0.5069, 0.6522], ["Si", "4c", 0.1054, 0.5244, 0.8951], ["O", "2a", 0, 0.5618, 0], ["O", "4c", 0.0088, 0.5161, 0.2124], ["O", "4c", 0.0601, -0.0026, 0.2148], ["O", "4c", 0.1273, 0.5027, 0.4046], ["O", "4c", 0.1282, 0.7249, 0.629], ["O", "4c", 0.1393, 0.009, 0.4541], ["O", "4c", 0.1324, 0.2906, 0.6347], ["O", "4c", 0.1853, 0.2844, 0.9035], ["O", "4c", 0.2237, 0.7144, 0.8852]], "relaxed_in": "r²SCAN+U (U = 1.7 eV on Mn)", "starting_structure": "a calculated one from the Materials Project"}, "ground_state": {"method": "r²SCAN+U", "program": "dft", "energy_above_hull_meV_per_atom": 15, "magnetic_order": "ferromagnetic", "kind_of_order_is_decided_in_this_method": false}, "notes_on_the_results": {"notes": ["Of the 4.39 that the ions add to the mean permittivity, 0.52 comes from the vibration at 147 cm⁻¹ (kinetic energy 52% Ca and 34% O) and 0.43 from that at 190 cm⁻¹ (49% Ca and 39% O). The lowest vibration that adds 0.1 or more is at 92 cm⁻¹ (63% O and 18% Si), and adds 0.16. The polar vibrations' mean frequency, weighted by what each adds and taken over inverse squares, is 219 cm⁻¹.", "The lowest optical vibration's kinetic energy is 92% O, and the highest one's 94% H.", "For comparison, the crystal was relaxed again and calculated wholly in PBEsol, with a U of 3.9 eV on Mn. Its volume there is 0.6% smaller. Its gap on the k-mesh is then 1.46 eV. That gives a mean electronic permittivity of 3.16 and a static one of 8.06, with the lowest vibration at 88 cm⁻¹. That relaxation, and any run in PBEsol with phonons or Berry phases, count in this record's times, but not in its values.", "The remaining notes are on the crystal's structure and ground state.", "The magnetic order is undecided, since the lowest states are too close to rank with confidence.", "The gap depends on the order: in r²SCAN+U and on the same k-points, another state, with opposed spins and no net moment, has a gap that is 0.15 eV wider."]}, "run_times": {"this_property": ["r²SCAN+U finite-difference Γ-point phonons with their ground state (33 atoms, 50 k-points, spin-polarised): 23 min on 16 vCPUs (AMD EPYC).", "r²SCAN+U single point with Berry-phase polarisation, 101 runs (33 atoms, 108 k-points, spin-polarised): 27 to 68 s each on 16 vCPUs, summing to 73 min.", "HSE06 single point (33 atoms, 16 k-points, spin-polarised): 3.3 min on 16 vCPUs (AMD EPYC).", "HSE06 DFPT permittivity and Born charges with their ground state (33 atoms, 16 k-points, further k-points of its own for the field's response, spin-polarised): 5.0 min on 32 vCPUs (AMD EPYC).", "PBEsol+U single point, 2 runs (33 atoms, 30 k-points, spin-polarised): 25 to 29 s each on 4 vCPUs (AMD EPYC).", "PBEsol+U single point (33 atoms, 128 k-points, spin-polarised): 30 s on 16 vCPUs (AMD EPYC).", "PBEsol+U search for the lowest filling of the orbitals (33 atoms, 9 k-points, spin-polarised, light settings): 14 s on 4 vCPUs (AMD EPYC).", "PBEsol+U relaxation (33 atoms, 30 k-points, spin-polarised, 8 steps): 32 s on 16 vCPUs (AMD EPYC).", "PBEsol+U single point with band energies, 2 runs (33 atoms, 128 k-points, spin-polarised): 39 s (bands at 15 k-points) and 58 s (bands at 73 k-points) on 16 vCPUs (AMD EPYC).", "PBEsol+U DFPT Γ-point phonons, permittivity and Born charges with their ground state (33 atoms, 75 k-points, further k-points of its own for the field's response, spin-polarised): 6.2 min on 16 vCPUs (AMD EPYC).", "Together these used 32 vCPU-hours."]}}